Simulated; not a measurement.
{"formula": "HfO2", "space_group": "Pca2_1", "property": "point defect", "of": {"defect": "interstitial K"}, "method": {"name": "r²SCAN supercell at one k-point, searched from several starting structures in PBEsol, relaxed in VASP, given its energies by single points in our DFT code, corrected for its size, and set against HSE06's band edges, with VASP's changes of energy in a larger supercell of 192 atoms", "program": "VASP 6.6.1 for the supercells' structures, with our DFT code for their energies, our DFT code for the band edges and the permittivity, and pydefect 0.10.1 for the correction", "known_error": "This sort of defect wasn't checked systematically, but donors' levels deeper than 0.1 eV were 0.4 eV from measured ones on average, and anion vacancies' 0.6 eV; formation energies were 0.5 eV off for Schottky and Frenkel pairs, nearly all in halides, and a like calculation of neutral oxygen vacancies was 0.8 eV off; those tests had no larger supercell. All those tests but the oxygen vacancies' had VASP's energies for the supercells, and not our DFT code's. The cells weren't relaxed again in our DFT code, which would usually change the energies only slightly. A capture's relaxation and emission peak are more sensitive to that."}, "notes": ["Charges from +1 to −3 were calculated, in a supercell of 96 atoms whose images lie 10.5 Å apart. There, at one mean-value k-point, away from Γ, VASP relaxed 30 defect structures with PBEsol, and then, with r²SCAN, the best at each charge that the defect held. A relaxation stops, often at its first step in the second functional, once it is predicted to gain under 4 meV more in the first or 8 meV in the second, and that gain is counted. One that runs out of steps may have up to 50 meV left. The size correction (after Kumagai and Oba) uses a static permittivity of 19 to 24 by axis.", "Only its likeliest places were calculated, so a lower one may have been missed. Only the nearest neighbours are listed, so longer bonds may be left out. HSE06 often makes so wide a gap too narrow, by a few tenths of an eV or, in the widest, by over 2 eV, so levels may lie further from one edge or both than is given, and one just inside the true gap may be missed. The edges' error also passes into the formation energies of charged states, and of those with a shallow or localised carrier.", "The remaining notes are on the crystal's structure and ground state.", "The gap in r²SCAN is typically 20 to 30% too narrow, by our tests."], "caution": "Some of these results are doubtful; see the notes after them.", "values": {"host_band_gap_eV": 6.08, "stable_charges": [1, 0], "further_charges_may_be_stable": true, "transition_levels": [{"charges": "+1/0", "above_valence_band_eV": 4.57, "below_conduction_band_eV": 1.51, "kind": "electron localised at the defect"}], "formation_energy_with_fermi_level_at_valence_band_top_eV": {"+1": 3.04, "0": 7.61}, "formation_energy_with_fermi_level_in_mid_gap_eV": 6.08, "growth_for_these_energies": {"favours_the_defect": "most", "chemical_potentials_from_elements_at_0_K_eV": {"K": 0.0}, "in_equilibrium_with": ["elemental K"]}, "unpaired_electrons": {"+1": 0, "0": 1}, "capture_of_a_carrier": {"charge_before": 0, "captures": "hole", "zero_phonon_line_eV": 4.57, "relaxation_energy_eV": 1.22, "mean_phonon_energy_meV": 57, "huang_rhys_factor": 21.4, "classical_barrier_to_nonradiative_capture_eV": 2.31, "emission_peak_if_radiative_eV": 3.35, "emission_width_at_300_K_eV": 0.69}}, "structure": {"cell": {"a": 5.247, "b": 5.031, "c": 5.06}, "sites": [["Hf", "4a", 0.0325, 0.233, 0], ["O", "4a", 0.133, 0.43, 0.3602], ["O", "4a", 0.2321, 0.9611, 0.7499]], "relaxed_in": "r²SCAN", "starting_structure": "a calculated one from the Materials Project"}, "ground_state": {"method": "r²SCAN", "program": "our DFT code", "energy_above_hull_meV_per_atom": 20, "magnetic_order": "none"}, "notes_on_the_results": {"notes": ["Aligned by the mean electrostatic potential, HSE06's valence-band top lies 0.71 eV below r²SCAN's, and its conduction-band bottom 0.47 eV above r²SCAN's, whose gap is 4.90 eV with the supercell's settings. These values leave out spin–orbit coupling, which narrows the ground state's gap by 0.05 eV. Unless it is said below, a deep level stays put while those edges move, so its depth changes by that edge's shift.", "The formation energies and levels are from single points in our DFT code with r²SCAN, at the same k-point, on the structures that VASP relaxed: the perfect cell's and the defect's at charges of +1, 0, −1, −2 and −3, and also as the trapped electron distorts it. The elements' energies are our DFT code's too, as the chemical potentials are. The structures, the spins, the orbitals that decide which states count, the changes in the larger supercell and the relaxation that follows a capture are VASP's. So are r²SCAN's own gap and band edges above, and the energy by which the perfect crystal traps a carrier, which therefore compares only roughly with the energies here.", "With r²SCAN, VASP also relaxed the states that are stable or nearly so in a larger supercell, of 192 atoms whose images lie 14.3 Å apart, and corrected them likewise. That changed their energies by +0.01 eV at +1, −0.04 eV at 0, −0.04 eV at 0 with the electron trapped, +0.41 eV at −1, −0.03 eV at −2 and −0.04 eV at −3. The results include those changes, while the structures, the relaxation that follows a capture and any other state's energy are the first cell's. Counting from the valence-band top, the first cell alone gave (+1/0) at 4.62 eV; (0/−3) unsettled at 5.18 eV.", "At the level (+1/0) the electron is localised on a pair of Hf that were 3.10 Å apart. Its energy is taken from the orbital that it fills, in the distorted cell with that orbital empty, since r²SCAN would spread it out, and moves with the conduction-band bottom from r²SCAN to HSE06.", "At a charge of +1, it has 8 O at 2.32 to 2.72 Å and 3 Hf at 2.50 to 2.70 Å, and one O atom has moved 1.1 Å away from it. At a charge of −3, it has 7 O at 2.26 to 2.63 Å and 2 Hf at 2.56 to 2.72 Å, and 2 O atoms have moved 0.9 to 1.0 Å away from it. At a charge of 0 the defect has the localised electron. It is shared by two Hf, which close from 3.10 to 2.88 Å and hold 44% and 25% of its orbital.", "At a charge of −1 it or the atoms near it can rearrange, but the best such structure that was found misses being stable by 0.57 eV where it comes nearest: it has 8 O at 2.34 to 2.75 Å and 3 Hf at 2.53 to 2.72 Å, and one O atom has moved 1.2 Å away from it.", "At a charge of 0 the defect can capture a hole from the valence-band top, which frees 4.57 eV. The atoms then move, by 3.5 amu^½ Å in mass-weighted distance, and give 1.22 eV to phonons, so the emission peaks at 3.35 eV. Of that relaxation, 0.29 eV is the correction for the cell's size, mostly for the ions' polarisation beyond it. The motion and its forces are only those within the cell. By the forces that set off that motion, the phonons' mean energy is 57 meV, and so the Huang–Rhys factor is 21. That makes the band 0.62 eV wide at half its height in the cold, and 0.69 eV at 300 K. The two states' parabolas cross 2.3 eV up, which is the classical barrier to capture without light. Any error in HSE06's gap passes into these energies. Stiff modes rule the phonons' mean energy, so the Huang–Rhys factor is a lower bound. The hole is taken from its band's edge, though by this method it first traps itself in this crystal, by 0.57 eV, which would lower the zero-phonon line by as much. In our tests in GaN, this method's emission peaks were 0.15 to 0.9 eV too low.", "At a charge of −3 the defect has more electrons than its kind usually holds. The extra electrons may be trapped on the host's atoms beside it, and no run shows whether they would be lower if trapped far away.", "A charge more negative than 0 would be unusual for this defect, and isn't counted. By this method an electron also traps itself in the perfect crystal, by 0.36 eV, so no more than the rest of its depth binds it to the defect. Whether a charge more negative than 0 is stable isn't known, since that turns on an energy that this method can't give.", "These numbers aren't settled, and are only for information. With the Fermi level at the valence-band top, the formation energy came out at 13.36 eV at a charge of −1, 18.07 eV at −2 and 23.16 eV at −3. Counted from the valence-band top, the runs put the level (0/−3) at 5.18 eV.", "The functionals r²SCAN, HSE06 and DD-RSH-CAM agree that this defect can turn positive (a donor level), and that it is stable at a charge of +1 and 0. A level counts here however deep it is, and needn't dope the crystal. Further charges may be stable in each. The one level that can be compared is (+1/0): r²SCAN, HSE06 and DD-RSH-CAM put it 75%, 78% and 76% of the way up their gaps, and differ by 3% of the gap. These results aren't independent: each hybrid starts from r²SCAN's structures and spins and tries no other charge, and r²SCAN takes HSE06's band edges. The programs differ too, since r²SCAN's energies are our DFT code's and a hybrid's are VASP's, which can account for part of any disagreement. In r²SCAN, the two programs put this defect's levels up to 0.03 eV apart, or 0.6% of the gap.", "The remaining notes are on the crystal's structure and ground state.", "The crystal lies 20 meV per atom above another structure of this formula, a measured one (COD 1528988) in space group P2_1/c."]}, "run_times": {"this_property": ["Our DFT code, r²SCAN single point, 8 runs: from 13 s (12 atoms, 96 k-points) to 4.1 min (97 atoms, 1 k-point, spin-polarised, charged cell) on 4 vCPUs, summing to 15 min.", "Our DFT code, HSE06 single point with band energies (12 atoms, 36 k-points, bands at 10 k-points): 60 s on 16 vCPUs (AMD EPYC).", "Our DFT code, r²SCAN single point with band energies, 2 runs (12 atoms, 128 k-points): 17 s (bands at 4 k-points) and 42 s (bands at 18 k-points) on 4 vCPUs.", "Our DFT code, r²SCAN DFPT Γ-point phonons, permittivity and Born charges with their ground state (12 atoms, 96 k-points, further k-points of its own for the field's response): 32 s on 16 vCPUs (AMD EPYC).", "pydefect, finite-size charge corrections, 46 runs: 2 to 4 s each on 4 vCPUs (AMD EPYC), summing to 2.1 min.", "Its runs, timed or not, include those on the perfect crystal, and any on an element, but not those behind its hull of competing phases."]}}